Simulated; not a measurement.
{"formula": "Rb2Ti(IO3)6", "space_group": "R-3", "property": "electronic permittivity and Born charges", "method": {"name": "HSE06 perturbation theory, with the ions held, on the structure from r²SCAN", "program": "dft", "known_error": "In our tests of HSE06 on 19 crystals without moments, the electronic permittivity was typically 2% from the measured one, and at worst 35% too low."}, "notes": ["The indices and the reflectance, at normal incidence, hold well below the gap and above the vibrations, and the polarisability is by Clausius and Mossotti's relation. A single permittivity is a mean over directions, and the single index and the reflectance follow from the mean electronic permittivity. The principal indices are listed lowest first, and the birefringence is their spread.", "Tensors have x along a and y in the plane of a and b, and a Born tensor is that of the atom at its site's listed position, with a row for each direction of the field. An element's sites are numbered in the structure's order.", "The structure's stability wasn't tested in HSE06.", "The values leave out spin–orbit coupling.", "The remaining notes are on the crystal's structure and ground state.", "In a wide-gap oxide of Ti, V, Nb, Ta, Mo or W, the gap in r²SCAN is typically 0 to 15% below the measured edge of absorption, by our tests."], "values": {"electronic_permittivity": 3.8, "refractive_index": 1.95, "principal_refractive_indices": [1.939, 1.954, 1.954], "birefringence": 0.015, "reflectance_below_the_gap": 0.104, "electronic_polarisability_Å3_per_formula_unit": 50.2, "electronic_permittivity_tensor": [[3.82, 0, 0], [0, 3.82, 0], [0, 0, 3.76]], "born_charges_e": [{"site": "Rb", "mean": 1.35, "tensor": [[1.4, -0.01, 0], [0.01, 1.4, 0], [0, 0, 1.25]]}, {"site": "Ti", "mean": 6.74, "tensor": [[7.38, -0.69, 0], [0.69, 7.38, 0], [0, 0, 5.45]]}, {"site": "I", "mean": 4.26, "tensor": [[3.99, 1.4, -0.12], [1.02, 4.41, 0.07], [-0.11, -1.0, 4.38]]}, {"site": "O1", "mean": -1.68, "tensor": [[-1.08, 0.02, -0.39], [-0.15, -1.34, -0.57], [-0.63, 0.26, -2.61]]}, {"site": "O2", "mean": -2.35, "tensor": [[-1.34, 0.67, 0.31], [1.33, -4.13, -1.34], [0.43, -0.98, -1.57]]}, {"site": "O3", "mean": -1.81, "tensor": [[-1.99, 1.02, 0.66], [0.67, -1.92, -0.34], [0.9, -0.58, -1.53]]}]}, "structure": {"cell": {"a": 11.476, "c": 11.471}, "sites": [["Rb", "6c", 0, 0, 0.3316], ["Ti", "3a", 0, 0, 0], ["I", "18f", 0.0194, 0.4035, 0.7761], ["O", "18f", 0.0443, 0.5736, 0.3612], ["O", "18f", 0.0569, 0.1542, 0.1037], ["O", "18f", 0.0634, 0.5408, 0.1235]], "relaxed_in": "r²SCAN", "starting_structure": "a measured one from the Crystallography Open Database"}, "ground_state": {"method": "r²SCAN", "program": "dft", "energy_above_hull_meV_per_atom": 0, "magnetic_order": "none"}, "run_times": {"this_property": ["HSE06 single point (27 atoms, 2×2×2 k-mesh): 21 s on 16 vCPUs (Intel Xeon).", "HSE06 DFPT permittivity and Born charges with their ground state (27 atoms, 2×2×2 k-mesh, further k-points of its own for the field's response): 55 s on 16 vCPUs (AMD EPYC).", "Together these used 20 vCPU-minutes."]}}